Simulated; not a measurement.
{"material": "Fe(110) on SiO₂(0001) (quartz structure)", "family": "metal films on oxides and halides", "design": {"metal": "Fe(110)", "substrate": "SiO2(0001)"}, "interface": "Fe(110) on SiO₂(0001) (quartz structure)", "metal_structure": "bcc", "model": "A clean film on a clean face, at 0 K. It is strained to a common cell with at least six of its atoms to a layer, and never to a smaller one or a multiple of that, even where the two lattices match, so it usually meets the face at many different sites. The work of adhesion is the work to part them, or twice the metal's surface energy if that is less. The contact angle follows from it by the Young–Dupré equation.", "method": "r²SCAN+rVV10 with PAW at 450 eV, in the DFT code. The learned potential PET-MAD searched for the face's reconstruction and the film's placing, and DFT relaxed the lowest that it found, with the ceramic's lower half held and the film's outer layers rigid. There is no dipole correction. Each material's crystal and surface energy, and an insulator's band edges, were calculated once beforehand, and aren't among this design's timed runs.", "check_against_measurements": {"summary": "The work of adhesion was compared with published wetting, mostly read at second hand (Harding 1970, Ogino 1973, Li 1992, Gladkikh 2015, and others). Nearly all is of liquid drops, whose works were divided by 0.78, the median ratio of the liquids' measured tensions to the calculated surface energies. On 46 pairs, changes were 0.73 J/m² off, against 0.84 for predicting none, but changes of substrate alone were no better than predicting none, and Fe, Co and Ni on silica came out about 1 J/m² too low. So the least change is supported only for a change of metal. A single contact angle, fitted to all pairs, does better, at 0.60. Pairs that reacted in the laboratory were left out, though some are allowed here, such as Ti on MgO. The angle was not scored, and the height and the barrier are unchecked. Three pairs that were found later, on Y₂O₃ and BaTiO₃, were missed by 0.4 to 0.6 J/m², and leave those figures nearly as they are. Only 16 of the listed crystals were compared, so the rest are unchecked, as are films of Sb, Bi and compounds.", "properties": {"work of adhesion": {"bar": "missed, with an error in a change of 0.73 J/m² where at most 0.45 was allowed, and 73% of signs right where 80% were needed", "least_change_taken_as_resolved": "0.8 J/m²"}}, "failed": {"a work of adhesion's change between two substrates": "an error in a change of 0.68 J/m², against a bar of 0.45 and 0.60 for predicting no change"}}, "warnings": ["PET-MAD has no spin and distorts iron films, so this placing is little better than random. A defect left in the film can lower the work by about 0.25 J/m².", "The pair was screened for reactions by a potential with no spin, which can miss this metal's."], "work_of_adhesion_J_per_m2": 0.32, "work_to_part_J_per_m2": 0.32, "work_to_part_before_sides_relax_J_per_m2": 0.33, "work_to_part_by_PET_MAD_J_per_m2": 0.28, "given_back_as_sides_relax_J_per_m2": {"film": 0.0, "ceramic": 0.0}, "contact_angle_degrees": 152, "metal_surface_energy_J_per_m2": 2.84, "ceramic_surface_energy_mean_of_both_faces_J_per_m2": 0.79, "in_the_top_angstrom_of_a_cell_of_the_bare_face": "3 O and 2 Si", "area_angstrom2": 41.1, "film_principal_strains": [0.0668, -0.0442], "angle_as_laid_between_film_shortest_in_plane_bond_and_face_shortest_repeat_degrees": 13.9, "k_mesh": [5, 3, 1], "electron_barrier_with_HSE06_edges_eV": 2.32, "ceramic_HSE06_gap_on_its_mesh_eV": 7.9, "barrier_range_over_the_middle_atoms_eV": 0.15, "barrier_definition": "The bulk's HSE06 conduction edge, lined up on the electrostatic potential at the slab's middle atoms, less the slab's r²SCAN+rVV10 Fermi level. The range is the span of those atoms' line-ups. That span is between single sites of a thin, relaxed slab, and isn't the mean's error. In 173 test designs the innermost atoms alone moved the mean by at most about 0.25 eV.", "bulk_HSE06_and_r2SCAN_edges_seconds_on_16_CPUs": 21, "structure_relaxed_by_PET_MAD": {"cell_angstrom": [[-2.436, 4.22, 0.0], [-7.309, -4.22, 0.0], [0.0, 0.0, 32.861]], "elements": ["O", "O", "Si", "Si", "O", "O", "O", "O", "Si", "Si", "O", "O", "O", "O", "Si", "Si", "O", "O", "O", "O", "Si", "Si", "O", "O", "O", "O", "Si", "Si", "O", "O", "O", "O", "Si", "Si", "O", "O", "O", "O", "Si", "Si", "O", "O", "O", "O", "Si", "Si", "O", "O", "O", "O", "Si", "Si", "O", "O", "Fe", "Fe", "Fe", "Fe", "Fe", "Fe", "Fe", "Fe", "Fe", "Fe", "Fe", "Fe", "Fe", "Fe", "Fe", "Fe", "Fe", "Fe", "Fe", "Fe", "Fe", "Fe", "Fe", "Fe", "Fe", "Fe", "Fe", "Fe"], "positions_angstrom": [[-3.026, 2.287, 5.584], [-5.462, -1.933, 5.584], [-1.179, -0.547, 6.124], [-6.052, -0.547, 6.124], [-5.089, 0.677, 5.731], [-7.525, -3.543, 5.731], [-2.642, -0.28, 5.5], [-7.515, -0.28, 5.5], [-3.554, 0.877, 6.151], [-5.991, -3.343, 6.151], [-1.324, -0.663, 7.738], [-6.196, -0.663, 7.738], [-3.422, 0.825, 7.778], [-8.295, 0.825, 7.778], [-2.503, -0.132, 8.711], [-7.375, -0.132, 8.711], [-3.466, -1.294, 9.27], [-8.338, -1.294, 9.27], [-1.797, 0.557, 9.984], [-6.67, 0.557, 9.984], [-1.138, 1.922, 10.525], [-6.011, 1.922, 10.525], [-4.532, 1.703, 11.128], [-6.968, -2.517, 11.128], [-2.087, 2.487, 11.708], [-4.524, -1.733, 11.708], [-3.567, 2.261, 12.306], [-6.004, -1.959, 12.306], [-1.651, -0.566, 12.942], [-6.488, -0.554, 12.954], [-3.555, 1.162, 13.51], [-5.985, -3.065, 13.504], [-2.624, -0.01, 14.093], [-7.476, -0.001, 14.096], [-3.499, -1.226, 14.705], [-8.323, -1.252, 14.671], [-1.797, 0.573, 15.362], [-6.696, 0.605, 15.393], [-1.268, 1.982, 15.898], [-6.191, 2.022, 15.943], [-4.928, 1.732, 16.939], [-7.292, -2.559, 16.858], [-2.323, 2.706, 16.908], [-4.796, -1.474, 16.972], [-4.776, 1.661, 18.542], [-7.17, -2.682, 18.463], [-6.202, 1.934, 19.294], [-1.321, 1.737, 19.134], [-4.237, 0.214, 18.956], [-8.969, 0.124, 18.887], [-4.782, -1.236, 18.561], [-2.26, 2.899, 18.503], [-6.268, -1.5, 19.109], [-3.748, 2.766, 19.098], [-4.734, 0.361, 21.992], [-2.452, -0.252, 21.888], [-3.134, 2.178, 21.989], [-6.228, -1.526, 21.882], [-3.946, -2.052, 21.674], [-8.137, -2.77, 21.891], [-8.602, -0.162, 22.064], [-5.018, 2.141, 23.516], [-3.247, 0.679, 23.727], [-0.84, -0.292, 23.519], [-6.699, 0.359, 23.364], [-4.899, -1.158, 23.687], [-8.892, -1.757, 23.697], [-6.668, -2.762, 23.718], [-4.973, 0.49, 25.342], [-2.885, -0.716, 25.342], [-3.233, 2.299, 25.342], [-6.714, -1.318, 25.342], [-4.625, -2.524, 25.342], [-8.454, -3.127, 25.342], [-8.802, -0.113, 25.342], [-5.147, 1.997, 27.361], [-3.059, 0.792, 27.361], [-0.971, -0.414, 27.361], [-6.888, 0.189, 27.361], [-4.799, -1.017, 27.361], [-8.628, -1.62, 27.361], [-6.54, -2.826, 27.361]]}, "structure_relaxed_by_DFT": {"cell_angstrom": [[-2.436, 4.22, 0.0], [-7.309, -4.22, 0.0], [0.0, 0.0, 32.861]], "elements": ["O", "O", "Si", "Si", "O", "O", "O", "O", "Si", "Si", "O", "O", "O", "O", "Si", "Si", "O", "O", "O", "O", "Si", "Si", "O", "O", "O", "O", "Si", "Si", "O", "O", "O", "O", "Si", "Si", "O", "O", "O", "O", "Si", "Si", "O", "O", "O", "O", "Si", "Si", "O", "O", "O", "O", "Si", "Si", "O", "O", "Fe", "Fe", "Fe", "Fe", "Fe", "Fe", "Fe", "Fe", "Fe", "Fe", "Fe", "Fe", "Fe", "Fe", "Fe", "Fe", "Fe", "Fe", "Fe", "Fe", "Fe", "Fe", "Fe", "Fe", "Fe", "Fe", "Fe", "Fe"], "positions_angstrom": [[-3.026, 2.287, 5.584], [-5.462, -1.933, 5.584], [-1.179, -0.547, 6.124], [-6.052, -0.547, 6.124], [-5.089, 0.677, 5.731], [-7.525, -3.543, 5.731], [-2.642, -0.28, 5.5], [-7.515, -0.28, 5.5], [-3.554, 0.877, 6.151], [-5.991, -3.343, 6.151], [-1.324, -0.663, 7.738], [-6.196, -0.663, 7.738], [-3.422, 0.825, 7.778], [-8.295, 0.825, 7.778], [-2.503, -0.132, 8.711], [-7.375, -0.132, 8.711], [-3.466, -1.294, 9.27], [-8.338, -1.294, 9.27], [-1.797, 0.557, 9.984], [-6.67, 0.557, 9.984], [-1.138, 1.922, 10.525], [-6.011, 1.922, 10.525], [-4.532, 1.703, 11.128], [-6.968, -2.517, 11.128], [-2.087, 2.487, 11.708], [-4.524, -1.733, 11.708], [-3.567, 2.261, 12.306], [-6.004, -1.959, 12.306], [-1.628, -0.553, 12.923], [-6.488, -0.551, 12.933], [-3.564, 1.139, 13.476], [-6.003, -3.089, 13.468], [-2.629, -0.025, 14.08], [-7.498, -0.022, 14.083], [-3.482, -1.287, 14.609], [-8.34, -1.296, 14.601], [-1.834, 0.57, 15.351], [-6.731, 0.588, 15.364], [-1.286, 1.987, 15.883], [-6.18, 2.004, 15.896], [-4.888, 1.683, 16.824], [-7.301, -2.549, 16.81], [-2.33, 2.76, 16.848], [-4.774, -1.429, 16.866], [-4.773, 1.614, 18.447], [-7.193, -2.639, 18.434], [-6.236, 1.823, 19.094], [-1.358, 1.771, 19.066], [-4.179, 0.188, 18.88], [-9.01, 0.158, 18.846], [-4.761, -1.255, 18.478], [-2.301, 2.936, 18.459], [-6.264, -1.449, 19.001], [-3.807, 2.784, 18.989], [-4.751, 0.556, 22.125], [-2.677, -0.654, 22.102], [-3.023, 2.398, 22.114], [-6.507, -1.262, 22.069], [-4.407, -2.459, 22.082], [-8.259, -3.056, 22.092], [-8.59, -0.018, 22.086], [-4.929, 2.071, 24.037], [-2.842, 0.86, 24.034], [-0.747, -0.335, 24.041], [-6.672, 0.254, 24.024], [-4.586, -0.957, 24.037], [-8.406, -1.543, 24.026], [-6.325, -2.754, 24.033], [-4.748, 0.559, 26.03], [-2.66, -0.646, 26.03], [-3.008, 2.368, 26.03], [-6.489, -1.249, 26.03], [-4.4, -2.455, 26.03], [-8.229, -3.058, 26.03], [-8.577, -0.043, 26.03], [-4.922, 2.067, 28.049], [-2.834, 0.861, 28.049], [-0.746, -0.345, 28.049], [-6.663, 0.258, 28.049], [-4.574, -0.948, 28.049], [-8.403, -1.55, 28.049], [-6.315, -2.756, 28.049]]}, "run_times": ["search of a film's placings with PET-MAD (82 atoms): 67 s on 16 vCPUs (Intel Xeon).", "r²SCAN+rVV10 relaxation of a slab, 5 runs (28 to 82 atoms): 77 to 1,325 s each on 16 vCPUs (AMD EPYC, Intel Xeon).", "r²SCAN+rVV10 levels of a slab (82 atoms): 83 s on 16 vCPUs (AMD EPYC)."]}